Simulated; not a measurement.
{"formula": "Zr4GaP", "space_group": "P4/mcc", "property": "plasma frequency and Fermi velocity", "method": {"name": "r²SCAN", "program": "The DFT code and BoltzTraP2 26.3.1", "known_error": "In our tests on 28 metals, its plasma frequencies missed the measured ones by 13% in the median and were mostly too high, most of all in the magnets Fe and FeSn, at 1.7 and 2.6 times the measured."}, "notes": ["BoltzTraP2 interpolated the bands from 1452 irreducible k-points. The sums over the Fermi surface are at 300 K, without spin–orbit coupling. The plasma frequency is Drude's, unscreened. All electrons are taken to have one mean free path λ, which isn't calculated. Correlations that make electrons heavier are left out."], "values": {"plasma_frequency_eV": 2.94, "rms_fermi_velocity_1e5_m_per_s": 3.43, "resistivity_times_mean_free_path_1e-16_ohm_m2": 22.0, "lowest_plasma_frequency_eV": 2.66, "highest_plasma_frequency_eV": 3.44, "resistivity_times_mean_free_path_along_best_axis_1e-16_ohm_m2": 19.0, "resistivity_times_mean_free_path_along_worst_axis_1e-16_ohm_m2": 23.8}, "structure": {"cell": {"a": 6.56, "c": 5.396}, "sites": [["Zr", "8m", 0.1634, 0.3496, 0], ["Ga", "2a", 0, 0, 0.25], ["P", "2c", 0.5, 0.5, 0.25]], "relaxed_in": "r²SCAN", "starting_structure": "a calculated one from the Alexandria database"}, "ground_state": {"method": "r²SCAN", "program": "dft", "energy_above_hull_meV_per_atom": 26, "magnetic_order": "none"}, "notes_on_the_results": {"notes": ["The plasma frequency is 2.66 eV in the ab plane and 3.44 along c, with a root mean square of 2.94. On their own k-mesh, these sums have 0.54 states per eV and atom at the Fermi level.", "The resistivity times λ is 23.8 × 10⁻¹⁶ Ω m² in the ab plane and 19.0 along c, with a harmonic mean of 22.0.", "The remaining notes are on the crystal's structure and ground state.", "The crystal lies 26 meV per atom above another structure of this formula, one from our own calculations in space group I422."]}, "run_times": {"this_property": ["r²SCAN single point with band energies (12 atoms, 180 k-points, bands at 42 k-points): 16 s on 4 vCPUs (AMD EPYC).", "r²SCAN single point with band energies, 8 runs (12 atoms, 180 k-points): from 10 s (bands at 100 k-points) to 69 s (bands at 1,452 k-points) on 16 vCPUs, summing to 3.1 min.", "BoltzTraP2, band interpolation and Boltzmann transport, 5 runs (12 atoms, 10 bands): from 2 s (42 irreducible k-points) to 16 s (1,452 irreducible k-points) on 4 vCPUs (Intel Xeon), summing to 28 s.", "Together these used 53 vCPU-minutes."]}}